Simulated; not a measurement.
{"formula": "Tl2CdNp3O12", "space_group": "C2/m", "property": "band gap", "method": {"name": "HSE06, without phonons or spin–orbit coupling", "program": "dft", "known_error": "We have no test on such magnets, and in our tests on four magnetic dioxides of actinides HSE06 missed the measured gap by 0.3 eV on average."}, "notes": ["Whether the gap is direct is judged in the zone of the magnetic cell, which is twice as large as the crystal's primitive cell and folds its bands.", "Spin–orbit coupling, which is left out, splits a partly filled f shell, and may change this gap markedly.", "The remaining notes are on the crystal's structure and ground state.", "A partly filled 5f shell has several states in r²SCAN, and a calculation can end in one that is up to 0.1 eV per atom above the lowest, with another gap and another ranking of the magnetic orders. An order of the 5f electrons can distort a crystal far more here than it really does: in our tests it strained a cubic one by 3.5%.", "The ground state's moments on neptunium are the spins alone, without the orbital moments that spin–orbit coupling brings. The real moments on neptunium, and their order, may be quite different, or they may vanish.", "r²SCAN puts the filled 5f levels of neptunium too high and the empty ones too low, so the real gap may be much wider than r²SCAN's, as it was by 1.5 to 2 eV in our tests of three dioxides.", "r²SCAN can choose the wrong magnetic order, or give one to a crystal that really has none."], "caution": "The crystal's structure or ground state is in some doubt; see the notes after the results.", "values": {"band_gap_eV": 2.85, "gap_type": "indirect", "least_direct_gap_eV": 2.91, "band_gap_with_spin_orbit_eV": null}, "structure": {"cell": {"a": 13.005, "b": 8.031, "c": 7.562, "beta": 121.7}, "sites": [["Tl", "4i", 0.325, 0, 0.6443], ["Cd", "2a", 0, 0, 0], ["Np", "2c", 0, 0, 0.5], ["Np", "4e", 0.25, 0.25, 0], ["O", "4i", 0.0742, 0, 0.3426], ["O", "4i", 0.306, 0, 0.0604], ["O", "8j", 0.1281, 0.1876, 0.6957], ["O", "8j", 0.1351, 0.2096, 0.0725]], "relaxed_in": "r²SCAN", "starting_structure": "a calculated one from the Alexandria database"}, "ground_state": {"method": "r²SCAN", "program": "dft", "energy_above_hull_meV_per_atom": 88, "band_gap_eV": 0.66, "band_gap_with_spin_orbit_eV": 0.44, "magnetic_order": "antiferromagnetic"}, "notes_on_the_results": {"notes": ["HSE06 with spin–orbit coupling isn't set up here for magnets. The change that the coupling makes in r²SCAN would leave a gap of 2.64 eV, but what it does to this partly filled shell there needn't hold in HSE06.", "The remaining notes are on the crystal's structure and ground state.", "The crystal's relaxation began in space group R-3m with 18 atoms in the primitive cell, and didn't keep that symmetry.", "Against the structure on which the magnetic orders were first compared, the lowest one's relaxation shifts atoms by up to 0.14 Å.", "The ground state's band edges weren't searched for again with spin–orbit coupling, so its gap with that may be too wide."]}, "run_times": {"this_property": ["HSE06 single point with band energies, 2 runs (36 atoms, 15 k-points, bands at 5 k-points, spin-polarised): 11 to 16 min each on 32 vCPUs (Intel Xeon).", "PBEsol+U single point, 2 runs (36 atoms, 4 k-points, spin-polarised): 41 to 66 s each on 4 vCPUs (Intel Xeon).", "PBEsol+U search for the lowest filling of the orbitals (36 atoms, 4 k-points, spin-polarised, light settings): 2.9 min on 4 vCPUs (Intel Xeon).", "Together these used 15 vCPU-hours."]}}